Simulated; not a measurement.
{"subject": "Diffusion of one Ag adatom on bare anatase TiO₂(101)", "series": ["Adatoms on bare anatase TiO₂(101), in which the adatom changes", "Ag adatoms on bare faces of compounds and semiconductors, in which the substrate changes"], "substrate": "The cell has Ti₄₈O₉₆ and one adatom, in 11.33 × 10.25 Å at 90°, and is 28.3 Å high. The slab was cut from the bulk crystal, with 4 corrugated layers, of which the lowest is held. Its back is bare. Its lattice constants are r²SCAN+rVV10's. The clean slab was relaxed in each semilocal method, also from one random shake, which found nothing lower by over 0.02 eV.", "method": {"r²SCAN+rVV10": "Plane-wave PAW in the DFT code, with a cutoff of 570 eV (the middle of a smooth one), 2 × 2 k-points shifted off Γ, Gaussian smearing of 0.01 eV extrapolated to zero, and a dipole correction. Spin is collinear, with a free moment. Each site and saddle is converged to 0.03 eV/Å on DFT's own forces, and each saddle's DFT curvature along its path is negative or nearly zero, unless a doubt says otherwise. Forces had an SCF tolerance of 1e-6 eV an atom, which is looser than the default. Each energy had the default, and the program's search for lower electronic states.", "rev-vdW-DF2": "Converged in the same way in the same cell, with a cutoff of 510 eV. r²SCAN+rVV10's points didn't give its barriers, so it had a search of its own, from those paths.", "PBEsol": "Converged in the same way in the same cell, with a cutoff of 510 eV. Its points began at r²SCAN+rVV10's, and it had no search of its own for other sites or paths.", "HSE06+D3(BJ)": "Single points on r²SCAN+rVV10's structures, at 510 eV, with the search for lower electronic states. D3 has its published weights, under which its coefficients can jump along a path, so the barriers are HSE06's without it. Only each route's highest saddle was repeated. It also repeated the top of a rival route, which isn't printed. That is the higher in r²SCAN+rVV10, but the lower here, and so gives this method's barrier.", "search": "The learned potential PET-MAD-S v1.6.0, corrected to this case's 123 r²SCAN+rVV10 points, proposed the structures. From 14 unlike places it found 2 sites and traced 5 paths between sites. Exchange with the surface's atoms isn't covered. Every energy here is DFT's, but which sites a saddle joins, and the stability of each point in other directions, rest on that corrected potential. One more round let routes stop at minima beneath the surface that lie above the lowest site, and gave no clearly lower route on the corrected potential.", "left_out": "The energies have no zero-point or thermal part, and no spin–orbit coupling. The cell is neutral, and the surface has no defects but those named."}, "known_errors": ["Against 87 measured barriers on flat faces, mostly of metals, r²SCAN+rVV10's median error is 26% (0.08 eV), more often too high than too low, which misses our mark of 20%. Between cases that share an adatom or a substrate and differ by over 0.1 eV, it has the right order in 169 of 186 pairs, with a mean error of 47% of the mean difference. The measurements have errors too, and those of different laboratories sometimes differ severalfold. Only 9 of them aren't on metals (Ge(001), Si(001), TiO2(110), graphene), and there the median error is 31% (0.09 eV), or 26% in PBEsol.", "Against 26 measured adsorption energies of metal atoms, nearly all on metals, r²SCAN+rVV10's median error is 26% (0.53 eV; always guessing the measured median gives 15%), and it binds too strongly in 21. That misses our mark of 10%.", "A harder search from other starts, begun on another potential, was made for 19 random cases of this sort (4 slower ones, on the less symmetric faces above all, had not ended, and may do worse). It changed 1 of 18 barriers by over 0.03 eV (+0.12 eV), and 3 more had a value in only one of the searches. Rearranged structures are only met by chance, and it met one over 0.1 eV below the usual search's lowest in 4 of those cases. In one its lowest site was 0.1 eV (3%) lower.", "Thicker or wider slabs of this sort weren't tried with an adatom."], "meanings": "An adsorption energy is from the clean slab and the free atom, and is negative where the atom binds. A barrier for hopping is the highest saddle on the lowest route that was found from the adatom's lowest site to a copy of it, less that site's energy. A structure counts as rearranged, and not as a site, if an atom of the slab has left its place, or if the adatom lies over 2 Å below where it would touch the slab from above (by covalent radii).", "doubts": ["Some of these results are doubtful; see the notes after them."], "energies_eV": {"barrier for hopping, in the easiest direction": {"r²SCAN+rVV10": 0.677, "PBEsol": 0.637, "HSE06": 0.319}, "adsorption energy": {"r²SCAN+rVV10": -1.282, "rev-vdW-DF2": -0.966, "PBEsol": -1.162, "HSE06+D3(BJ)": -0.91}}, "not_found": ["rev-vdW-DF2 has no barrier for hopping in the easiest direction, as its search ended with no route whose site and highest saddle it had both matched to converged ones.", "r²SCAN+rVV10 has no barrier for hopping in any other direction, as it didn't converge on a saddle at the top of the path."], "agreement_between_methods": ["The barrier for hopping spans 0.358 eV among these 3 methods, or 66% of their mean size.", "The adsorption energy spans 0.372 eV among these 4 methods, or 34% of their mean size.", "They agree on the sign of each energy that more than one of them gives."], "rates_per_second": {"about": "At 25, 100, 250 and 400 °C, for crossing one copy of that saddle from the site that its barrier counts from, by transition-state theory with no tunnelling or recrossing. Every method takes r²SCAN+rVV10's prefactors, which treat the adatom alone, on a held slab, as a quantum harmonic oscillator. The prefactors haven't been checked against measurements, and an error of 0.1 eV in a barrier changes a rate 49-fold at 25 °C and 5.6-fold at 400 °C.", "hopping, in the easiest direction": {"prefactor": "2.9e12, 2.9e12, 2.9e12, 2.9e12 (from vibrations of 1.3, 3.2 and 4.4 THz at the site, and 2.0 and 3.3 THz across the saddle)", "r²SCAN+rVV10": "1.1e1, 2.1e3, 8.7e5, 2.5e7", "PBEsol": "5.0e1, 7.3e3, 2.1e6, 4.9e7", "HSE06": "1.2e7, 1.4e8, 2.5e9, 1.2e10", "fastest_over_slowest": "1.1e6, 6.8e4, 2.8e3, 4.8e2"}}, "routes_in_r²SCAN+rVV10": {"barrier for hopping, in the easiest direction": "The route runs along [010]. On the corrected potential the route has 1 move, of 3.8 Å, and advances by (3.8, 0.0) Å."}, "sites_and_saddles_in_r²SCAN+rVV10": {"lowest site": {"nearest_neighbours_A": "2 O at 2.18, 1 O at 2.72, 1 O at 2.92, 2 Ti at 3.34, 2 Ti at 3.35", "height_over_the_clean_slab's_outermost_atom_A": 1.08, "most_displaced_atom_of_the_slab": "Ti, by 0.09 Å", "adatom's_Bader_charge_e": 0.7, "adatom's_Hirshfeld_moment_muB": 0.0, "cell's_moment_muB": 1.0, "highest_filled_and_lowest_empty_level_at_the_sampled_k_points_from_the_vacuum_eV": {"HSE06+D3(BJ)": [-3.73, -3.49]}, "atoms_around_the_adatom_A": "Ag 0.00 0.00 0.00; O 1.89 -0.28 -1.04; O -1.89 -0.28 -1.04; O 0.00 1.27 -2.41; O 0.00 -2.35 -1.74; Ti 1.92 -1.87 -1.98; Ti -1.92 -1.87 -1.98; Ti 1.91 0.95 -2.58; Ti -1.91 0.95 -2.58; O 1.89 2.76 -1.76; O -1.89 2.76 -1.76; Ti 0.00 3.28 -1.97; O 1.92 -0.90 -3.46; O -1.92 -0.90 -3.46"}, "saddle of the hop in the easiest direction": {"energy_over_the_lowest_site_eV": 0.677, "nearest_neighbours_A": "1 O at 2.20, 1 O at 2.37, 1 Ti at 3.02, 2 O at 3.36, 2 Ti at 3.52", "height_over_the_clean_slab's_outermost_atom_A": 1.42, "most_displaced_atom_of_the_slab": "Ti, by 0.15 Å", "adatom's_Bader_charge_e": 0.6, "adatom's_Hirshfeld_moment_muB": 0.14, "cell's_moment_muB": 1.0, "adatom's_rough_share_of_the_motion_along_the_path": 0.99, "atoms_around_the_adatom_A": "Ag 0.00 0.00 0.00; O 0.00 -1.70 -1.40; O 0.00 1.33 -1.97; Ti 0.00 -0.49 -2.98; O 1.86 -0.11 -2.80; O -1.86 -0.11 -2.80; Ti 1.90 1.87 -2.30; Ti -1.90 1.87 -2.30; Ti 0.00 -3.28 -2.31; O 1.89 3.46 -1.42; O -1.89 3.46 -1.42"}, "other site 1": {"energy_over_the_lowest_site_eV": 0.784, "nearest_neighbours_A": "1 O at 2.41, 1 Ti at 2.82", "height_over_the_clean_slab's_outermost_atom_A": 1.94, "most_displaced_atom_of_the_slab": "Ti, by 0.04 Å", "adatom's_Bader_charge_e": 0.14, "adatom's_Hirshfeld_moment_muB": 0.68, "cell's_moment_muB": 1.0, "highest_filled_and_lowest_empty_level_at_the_sampled_k_points_from_the_vacuum_eV": {"r²SCAN+rVV10": [-4.81, -4.6]}, "atoms_around_the_adatom_A": "Ag 0.00 0.00 0.00; O -0.19 1.41 -1.94; Ti -0.19 -0.25 -2.81; O 1.71 -0.72 -2.61; O -2.08 -0.72 -2.61; O -0.18 -2.17 -3.36"}}, "in_the_other_searches": {"rev-vdW-DF2": {"lowest site": {"nearest_neighbours_A": "2 O at 2.18, 1 O at 2.79, 1 O at 2.98, 2 Ti at 3.38, 2 Ti at 3.39", "size_of_the_adatom's_moment_muB": 0.0}}}, "clean_surface": {"band_edges_on_a_Γ_centred_2x2_mesh_from_the_vacuum_eV": {"r²SCAN+rVV10": [-7.74, -4.99], "HSE06+D3(BJ)": [-8.47, -4.58]}, "the_same_at_the_k_points_of_the_adatom's_runs,_which_can_miss_the_edges": {"r²SCAN+rVV10": [-7.77, -4.86], "HSE06+D3(BJ)": [-8.5, -4.44]}}, "free_atom": {"moment_muB": {"r²SCAN+rVV10": 1.0, "rev-vdW-DF2": 1.0, "PBEsol": 1.0, "HSE06+D3(BJ)": 1.0}}, "notes_on_the_results": {"doubts": ["The search in r²SCAN+rVV10 ended with a site or path that DFT hadn't converged and that might change a barrier.", "The search in rev-vdW-DF2 stopped at its limit of paths or time, with rival routes untraced, so a barrier may be too high, and the direction that is called the easiest is only the easiest that was found.", "In r²SCAN+rVV10 the saddle of the hop in the easiest direction has partly filled or nearly touching levels, so the energy and moment there may depend on the cell and the k-mesh, and no polaron was sought.", "For the lowest site, the program warned in HSE06+D3(BJ) that the gap may close between the k-points."]}, "run_times": ["r²SCAN+rVV10 relaxation of a clean slab (144 atoms): 575 s on 16 vCPUs (Intel Xeon).", "search for sites and paths on the learned potential PET-MAD-S v1.6.0 (145 atoms): 872 s on 16 vCPUs (AMD EPYC).", "r²SCAN+rVV10 single points that steer the search in the DFT code, 13 runs (145 atoms): 244 to 918 s each on 16 vCPUs (AMD EPYC, AMD EPYC 9755, Intel Xeon, Intel Xeon Platinum 8488C).", "search for sites and paths on the learned potential PET-MAD-S v1.6.0, corrected to the DFT points so far, 22 runs (145 atoms): 819 to 24,500 s each on 16 vCPUs (AMD EPYC, Intel Xeon).", "r²SCAN+rVV10 points that settle a minimum, and its search for lower states, in the DFT code, 2 runs (145 atoms): 1,567 to 1,894 s each on 16 vCPUs (Intel Xeon).", "r²SCAN+rVV10 points that settle a saddle, and its search for lower states, in the DFT code, 10 runs (145 atoms): 503 to 4,136 s each on 16 vCPUs (AMD EPYC, Intel Xeon).", "r²SCAN+rVV10 single points that steer the search in the DFT code, 2 runs (145 atoms): 14 to 16 s each on one H100.", "r²SCAN+rVV10 points that settle a saddle, and its search for lower states, in the DFT code, 4 runs (145 atoms): 70 to 105 s each on one H100.", "r²SCAN+rVV10 points that settle a minimum, and its search for lower states, in the DFT code (145 atoms): 59 s on one H100.", "r²SCAN+rVV10 single point of a clean slab, with the search for lower states, in the DFT code (144 atoms): 631 s on 16 vCPUs (Intel Xeon).", "r²SCAN+rVV10 states of a free atom in the DFT code (1 atoms): 38 s on 8 vCPUs (AMD EPYC).", "r²SCAN+rVV10 single point of a clean slab, for its band edges, in the DFT code (144 atoms): 10 s on one H200.", "r²SCAN+rVV10 single points for the adatom's vibrations in the DFT code, 3 runs (145 atoms): 35 to 58 s each on one H100.", "rev-vdW-DF2 relaxation of a clean slab, 2 runs (144 atoms): 95 to 493 s each on 16 vCPUs (AMD EPYC 9755, Intel Xeon).", "rev-vdW-DF2 single point of a clean slab, with the search for lower states, in the DFT code (144 atoms): 409 s on 16 vCPUs (Intel Xeon).", "rev-vdW-DF2 states of a free atom in the DFT code (1 atoms): 23 s on 8 vCPUs (AMD EPYC).", "rev-vdW-DF2 points that settle a minimum, and its search for lower states, in the DFT code (145 atoms): 57 s on one H100.", "rev-vdW-DF2 points that settle a saddle, and its search for lower states, in the DFT code, 2 runs (145 atoms): 123 to 365 s each on one H100.", "PBEsol relaxation of a clean slab, 2 runs (144 atoms): 51 to 389 s each on 16 vCPUs (AMD EPYC 9755).", "PBEsol single point of a clean slab, with the search for lower states, in the DFT code (144 atoms): 182 s on 16 vCPUs (Intel Xeon 6975P-C).", "PBEsol states of a free atom in the DFT code (1 atoms): 12 s on 8 vCPUs (AMD EPYC).", "PBEsol points that settle a minimum, and its search for lower states, in the DFT code, 2 runs (145 atoms): 39 to 92 s each on one H100.", "PBEsol points that settle a saddle, and its search for lower states, in the DFT code, 20 runs (145 atoms): 56 to 131 s each on one H100.", "PBEsol single points that steer the search in the DFT code, 14 runs (145 atoms): 13 to 24 s each on one H100.", "HSE06+D3(BJ) single point of a clean slab, with the search for lower states, in the DFT code (144 atoms): 79 s on one H100.", "HSE06+D3(BJ) states of a free atom in the DFT code (1 atoms): 24 s on 8 vCPUs (AMD EPYC).", "HSE06+D3(BJ) single point of a clean slab, for its band edges, in the DFT code (144 atoms): 15 s on one H100.", "HSE06+D3(BJ) single points, with the search for lower states, in the DFT code, 2 runs (145 atoms): 145 to 518 s each on one H100.", "rev-vdW-DF2 single points that steer the search in the DFT code, 11 runs (145 atoms): 18 to 26 s each on one H100."]}